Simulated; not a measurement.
{"material": "amorphous SiO₂/largely crystalline HfO₂ with an oxide layer of 50% Al and 50% Ga", "family": "dipole layers between amorphous silica and largely crystalline hafnia", "design": {"dopant": "Ga", "codopant": "Al", "share": 50}, "added_cations_1e14_per_cm2": {"Al": 3.63, "Ga": 3.63}, "method": "Learned potentials made this structure. NEP89 quenched the two films, and PET-MAD relaxed them, and then, with every mass set to 25 u, melted the middle of the stack at 5000 K, held it at 3200 K for 4.5 ps, cooled it to 1400 K in 9 ps and then to 100 K, and relaxed it. r²SCAN at 500 eV (PAW, Γ point, dipole correction) then relaxed it for up to 12 steps, towards 0.12 eV/Å. Atoms tagged 0 stayed where the potentials put them, and those tagged 2 moved as one body. The undoped stacks' and crystalline oxides' values were calculated beforehand in the DFT code, with the same PAW files. A threshold shift is the vacuum step of a blank, which is the same stack with a layer of HfO₂, less this stack's.", "check_against_measurements": "This method missed its check: for six elements, differences between mean shifts were 0.32 V off, where 0.25 was allowed and predicting no change gives 0.44. That supports a large change's direction, and not its size. The other quantities are unchecked. Measured with Al alone, in other stacks: +40 mV for each 10¹⁴/cm² (Suarez-Segovia et al., IEEE Electron Device Letters), and +0.12 V for 0.56 nm of its oxide (Zheng et al., IEEE Transactions on Electron Devices, 2022). No measured shift was compared for Ga.", "limits": "There is no silicon channel, gate metal or fixed charge, and the layer was put at the interface by hand. The potentials have no explicit long-range electrostatics. PET-MAD's energies favour large dipoles more than r²SCAN's do, so it probably exaggerates differences between layers. The slab's free faces can set its gap. The melt's height is fixed by an assumed volume for each oxide, which the added thickness mostly repeats.", "note": "This is one small glass. Its step scatters from glass to glass by 0.6 to 1.2 V, depending on the layer, so only the mean of many is a prediction. A state's shares are as the DFT code divides it among the atoms, and another division would give other shares.", "zero_of_the_shifts": "The blank only adds HfO₂ to HfO₂, which should shift nothing, yet its vacuum step lies 0.26 ± 0.05 V from that of the stack with no layer, for an unknown cause. So the zero of these shifts is unsure by about that much, and those from the blank were mostly more negative than the measured ones.", "threshold_shift_of_all_cells_V": {"mean": 0.173, "standard_error": 0.076, "cells": 128, "mean_from_the_stack_with_no_layer": 0.437}, "r2SCAN": {"vacuum_step_hafnia_less_silica_eV": -2.248, "slab_gap_eV": 3.73, "highest_filled_state_shares": {"Si": 0.03, "O": 0.95, "Hf": 0.01, "Al": 0.01, "Ga": 0.0}, "lowest_empty_state_shares": {"Si": 0.0, "O": 0.42, "Hf": 0.55, "Al": 0.0, "Ga": 0.02}, "threshold_shift_V": 0.464, "largest_force_left_eV_per_angstrom": 0.089, "dopants": {"Al": {"effective_coordination_number": 4.47, "oxygen_bond_angstrom": 1.81, "share_of_its_oxygens_on_Si": 0.29, "share_of_its_oxygens_on_Hf": 0.65}, "Ga": {"effective_coordination_number": 3.93, "oxygen_bond_angstrom": 1.864, "share_of_its_oxygens_on_Si": 0.38, "share_of_its_oxygens_on_Hf": 0.75}}, "Si_O_Si_bridges": 39, "oxygens_on_one_Si": 18, "O_O_bonds": 0}, "structure_from_the_learned_potentials": {"cell_angstrom": [10.5, 10.5, 29.0], "elements": "Si Si Si O O Si O Si O O O O O Si O Si O Si O O O Si O O Si O O O O O Si Si Si O Si Si O Si O O O O Si O Si O O O O O Si Si O O O Si Si O O O Si O O Si O O O O O O O O O O Hf O Hf Hf Hf O O Hf O O O O O O Hf Hf O Hf Hf O O Hf Hf O O Hf Hf Hf O O O Hf O Hf O Hf Hf O O O O O Hf O O Hf O O O O O O O O O O Hf O O O O O Hf O O Hf O O O Hf O O Al O O O O O Ga O Al O O Al Ga Ga Al O O Ga", "tags": "01111111100001010101110111110010001100111110011111000000000100001001011121112222112112211221212212122121211122121112112211112121121122212122222111111111111111111111", "positions_angstrom": [[6.223, 4.49, 6.745], [6.24, 4.228, 9.856], [8.561, 2.541, 10.883], [9.053, 4.258, 14.135], [8.724, 8.952, 12.767], [1.716, 5.27, 10.835], [0.808, 5.139, 9.504], [9.872, 7.787, 12.619], [0.966, 5.181, 12.256], [4.187, 0.811, 6.094], [7.568, 8.087, 6.196], [6.368, 3.982, 8.273], [7.666, 4.291, 5.997], [3.37, 7.822, 11.464], [9.73, 7.758, 7.677], [4.56, 1.046, 12.184], [4.166, 2.169, 8.288], [4.739, 1.206, 17.067], [9.373, 4.705, 7.931], [8.821, 1.957, 12.342], [4.039, 10.364, 13.041], [2.635, 5.559, 16.215], [4.89, 8.663, 6.549], [0.066, 10.454, 14.21], [7.203, 8.909, 12.193], [5.843, 5.75, 10.032], [6.933, 9.986, 11.004], [6.11, 1.364, 12.572], [3.679, 10.112, 8.388], [10.27, 10.38, 7.405], [7.403, 0.051, 9.566], [9.988, 9.17, 8.418], [6.169, 7.696, 7.005], [6.127, 0.39, 8.57], [5.983, 7.345, 10.09], [3.987, 3.717, 11.652], [9.416, 6.224, 5.648], [9.2, 7.764, 6.142], [9.886, 3.21, 10.282], [2.71, 4.003, 10.735], [3.813, 7.609, 12.987], [0.068, 8.059, 11.196], [0.994, 9.309, 10.676], [8.571, 9.499, 9.096], [10.389, 3.931, 8.944], [4.631, 8.084, 10.474], [7.984, 1.555, 9.772], [7.552, 3.939, 10.948], [2.57, 6.614, 10.766], [7.017, 7.51, 11.335], [9.216, 4.729, 6.301], [3.746, 9.859, 6.768], [6.428, 7.874, 8.628], [5.076, 3.48, 6.139], [2.205, 9.547, 6.227], [0.645, 10.102, 6.071], [0.906, 2.618, 6.402], [0.977, 9.071, 9.039], [0.717, 1.18, 5.6], [5.152, 3.325, 10.573], [3.995, 2.358, 6.668], [5.842, 6.102, 6.707], [2.51, 2.918, 6.276], [4.596, 0.791, 9.051], [4.376, 0.783, 10.604], [0.59, 2.769, 8.022], [10.373, 3.712, 5.725], [2.45, 9.142, 11.299], [10.183, 8.895, 5.376], [9.055, 6.401, 12.579], [0.421, 7.718, 13.844], [4.415, 4.946, 12.589], [9.704, 4.635, 21.802], [0.888, 2.445, 13.449], [0.511, 4.23, 13.887], [3.269, 1.665, 17.567], [0.955, 0.5, 22.094], [6.204, 8.408, 23.191], [2.7, 3.162, 23.194], [6.204, 9.882, 21.802], [5.981, 1.716, 18.068], [9.556, 1.838, 19.443], [6.203, 1.91, 21.609], [0.979, 0.61, 19.902], [6.595, 8.758, 19.155], [4.452, 1.865, 23.567], [0.954, 1.87, 23.567], [4.447, 0.587, 19.996], [6.167, 2.96, 19.641], [9.704, 3.164, 23.194], [2.705, 9.885, 21.808], [6.909, 7.553, 15.674], [6.201, 3.16, 23.193], [8.253, 1.444, 15.268], [0.954, 7.118, 23.567], [9.707, 8.413, 23.196], [7.765, 5.042, 12.974], [2.704, 1.912, 21.608], [5.081, 8.194, 15.556], [4.454, 0.498, 22.093], [4.451, 5.746, 22.087], [6.609, 1.933, 14.344], [6.207, 7.158, 21.605], [4.242, 3.29, 19.767], [7.95, 1.865, 23.565], [9.387, 10.495, 15.862], [4.485, 6.022, 20.102], [2.834, 1.991, 19.49], [7.955, 7.115, 23.56], [0.953, 5.751, 22.091], [6.136, 6.89, 19.2], [0.95, 4.312, 23.62], [7.762, 0.867, 19.938], [0.945, 6.028, 19.941], [2.342, 7.134, 16.178], [4.452, 4.306, 23.615], [2.867, 6.805, 19.36], [9.89, 8.37, 19.069], [9.71, 1.914, 21.61], [2.704, 8.41, 23.194], [6.326, 3.835, 14.056], [2.392, 8.668, 18.688], [4.443, 7.263, 18.049], [8.227, 8.962, 15.852], [7.952, 4.308, 23.616], [8.424, 3.366, 18.965], [9.706, 9.885, 21.807], [6.343, 4.7, 18.769], [8.082, 6.125, 19.923], [6.203, 4.632, 21.802], [0.615, 9.644, 18.471], [2.457, 5.276, 17.904], [4.455, 7.113, 23.56], [2.702, 7.162, 21.607], [9.714, 7.164, 21.608], [5.118, 1.549, 15.561], [7.952, 5.747, 22.089], [0.689, 9.436, 16.495], [2.701, 4.634, 21.805], [7.954, 0.496, 22.094], [4.456, 9.555, 23.618], [7.952, 9.557, 23.619], [0.956, 9.56, 23.624], [3.545, 8.635, 16.834], [7.252, 6.483, 17.339], [4.062, 5.174, 15.578], [5.068, 5.128, 14.181], [4.869, 10.128, 17.449], [6.577, 6.225, 14.172], [9.754, 0.673, 17.817], [3.737, 2.406, 12.549], [2.993, 9.417, 15.048], [6.03, 10.437, 19.16], [0.363, 0.215, 11.157], [4.47, 8.947, 13.922], [6.279, 8.986, 13.501], [1.435, 4.673, 15.604], [9.746, 6.799, 19.706], [10.481, 1.076, 12.71], [0.779, 4.684, 18.466], [8.065, 5.063, 18.361], [9.761, 5.595, 18.118], [0.919, 3.015, 19.112], [1.264, 9.043, 14.715]]}, "structure_after_r2SCAN": {"cell_angstrom": [10.5, 10.5, 29.0], "elements": "Si Si Si O O Si O Si O O O O O Si O Si O Si O O O Si O O Si O O O O O Si Si Si O Si Si O Si O O O O Si O Si O O O O O Si Si O O O Si Si O O O Si O O Si O O O O O O O O O O Hf O Hf Hf Hf O O Hf O O O O O O Hf Hf O Hf Hf O O Hf Hf O O Hf Hf Hf O O O Hf O Hf O Hf Hf O O O O O Hf O O Hf O O O O O O O O O O Hf O O O O O Hf O O Hf O O O Hf O O Al O O O O O Ga O Al O O Al Ga Ga Al O O Ga", "tags": "01111111100001010101110111110010001100111110011111000000000100001001011121112222112112211221212212122121211122121112112211112121121122212122222111111111111111111111", "positions_angstrom": [[6.223, 4.49, 6.745], [6.189, 4.233, 9.846], [8.524, 2.552, 10.875], [8.982, 4.191, 14.052], [8.724, 9.006, 12.722], [1.719, 5.263, 10.832], [0.83, 5.123, 9.494], [9.857, 7.819, 12.621], [0.912, 5.318, 12.228], [4.187, 0.811, 6.094], [7.568, 8.087, 6.196], [6.368, 3.982, 8.273], [7.666, 4.291, 5.997], [3.384, 7.777, 11.463], [9.73, 7.758, 7.677], [4.607, 1.003, 12.174], [4.166, 2.169, 8.288], [4.651, 1.18, 17.008], [9.373, 4.705, 7.931], [8.804, 1.957, 12.325], [4.11, 10.287, 12.994], [2.566, 5.499, 16.18], [4.89, 8.663, 6.549], [0.079, 10.595, 14.194], [7.202, 8.875, 12.173], [5.781, 5.751, 10.032], [6.893, 9.938, 10.983], [6.161, 1.321, 12.56], [3.679, 10.112, 8.388], [10.27, 10.38, 7.405], [7.393, 0.035, 9.562], [9.988, 9.17, 8.418], [6.169, 7.696, 7.005], [6.127, 0.39, 8.57], [5.986, 7.339, 10.084], [3.957, 3.668, 11.684], [9.416, 6.224, 5.648], [9.2, 7.764, 6.142], [9.842, 3.231, 10.276], [2.618, 3.92, 10.85], [3.79, 7.551, 12.998], [0.039, 8.021, 11.176], [0.982, 9.274, 10.674], [8.571, 9.499, 9.096], [10.389, 3.931, 8.944], [4.667, 8.109, 10.526], [7.959, 1.542, 9.789], [7.502, 3.941, 10.943], [2.664, 6.546, 10.713], [7.053, 7.462, 11.318], [9.216, 4.729, 6.301], [3.746, 9.859, 6.768], [6.428, 7.874, 8.628], [5.076, 3.48, 6.139], [2.205, 9.547, 6.227], [0.645, 10.102, 6.071], [0.906, 2.618, 6.402], [0.977, 9.071, 9.039], [0.717, 1.18, 5.6], [5.096, 3.335, 10.559], [3.995, 2.358, 6.668], [5.842, 6.102, 6.707], [2.51, 2.918, 6.276], [4.596, 0.791, 9.051], [4.374, 0.788, 10.602], [0.59, 2.769, 8.022], [10.373, 3.712, 5.725], [2.424, 9.068, 11.319], [10.183, 8.895, 5.376], [9.017, 6.446, 12.726], [0.416, 7.835, 13.831], [4.388, 4.91, 12.603], [9.577, 4.565, 21.742], [0.904, 2.565, 13.29], [0.441, 4.297, 13.815], [3.183, 1.646, 17.512], [0.828, 0.43, 22.035], [6.077, 8.338, 23.132], [2.573, 3.091, 23.135], [6.077, 9.812, 21.743], [5.866, 1.693, 18.037], [9.438, 1.791, 19.386], [6.076, 1.839, 21.55], [0.864, 0.552, 19.86], [6.474, 8.713, 19.115], [4.325, 1.795, 23.508], [0.826, 1.8, 23.508], [4.307, 0.511, 19.943], [6.06, 2.93, 19.597], [9.576, 3.093, 23.135], [2.578, 9.815, 21.749], [6.87, 7.565, 15.615], [6.073, 3.09, 23.134], [8.208, 1.456, 15.306], [0.827, 7.048, 23.508], [9.58, 8.342, 23.136], [7.701, 5.059, 12.947], [2.577, 1.842, 21.549], [5.033, 8.167, 15.568], [4.326, 0.428, 22.034], [4.324, 5.676, 22.028], [6.593, 1.926, 14.333], [6.08, 7.088, 21.546], [4.131, 3.227, 19.74], [7.822, 1.795, 23.506], [9.357, 10.504, 15.816], [4.362, 5.963, 20.046], [2.72, 1.949, 19.426], [7.827, 7.045, 23.501], [0.826, 5.681, 22.032], [6.006, 6.842, 19.131], [0.822, 4.242, 23.561], [7.649, 0.817, 19.884], [0.816, 5.953, 19.883], [2.31, 7.078, 16.129], [4.325, 4.236, 23.556], [2.753, 6.756, 19.303], [9.802, 8.309, 19.022], [9.582, 1.844, 21.551], [2.577, 8.34, 23.134], [6.298, 3.817, 14.054], [2.279, 8.62, 18.653], [4.326, 7.234, 18.018], [8.212, 8.961, 15.802], [7.825, 4.237, 23.557], [8.311, 3.326, 18.925], [9.579, 9.814, 21.748], [6.22, 4.658, 18.702], [7.974, 6.057, 19.869], [6.076, 4.562, 21.742], [0.516, 9.594, 18.425], [2.361, 5.222, 17.865], [4.328, 7.043, 23.501], [2.575, 7.092, 21.548], [9.587, 7.094, 21.549], [5.081, 1.512, 15.513], [7.825, 5.677, 22.03], [0.706, 9.465, 16.456], [2.573, 4.564, 21.746], [7.826, 0.426, 22.035], [4.329, 9.485, 23.559], [7.825, 9.486, 23.56], [0.829, 9.49, 23.565], [3.433, 8.607, 16.793], [7.155, 6.469, 17.288], [3.998, 5.083, 15.576], [5.026, 5.088, 14.193], [4.77, 10.102, 17.405], [6.515, 6.193, 14.184], [9.652, 0.616, 17.781], [3.798, 2.352, 12.595], [2.997, 9.435, 15.002], [5.904, 10.391, 19.101], [0.38, 0.187, 11.162], [4.471, 8.888, 13.911], [6.297, 8.879, 13.508], [1.337, 4.644, 15.576], [9.629, 6.731, 19.633], [10.49, 1.149, 12.645], [0.664, 4.636, 18.381], [7.94, 5.018, 18.295], [9.64, 5.541, 18.046], [0.801, 2.966, 19.048], [1.262, 9.186, 14.635]]}, "run_times": ["melt and quench of 2 cells with the learned potential PET-MAD, 64 runs (164 atoms): 2,013 to 5,082 s each on 4 vCPUs (AMD EPYC, Intel Xeon).", "r²SCAN relaxation, 128 runs (164 atoms): 107 to 628 s each on 16 vCPUs (AMD EPYC, Intel Xeon).", "HSE06 single point, 4 runs (164 atoms): 346 to 918 s each on 16 vCPUs (AMD EPYC, Intel Xeon)."]}